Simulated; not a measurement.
{"defect": "a vacancy of O", "passivant": "F", "place": "0.1 Å into the In₀.₅Ga₀.₅As from interface 1, the upper cation-terminated (001) face of In₀.₅Ga₀.₅As under Al₂O₃", "stack": "Al₂O₃ on cation-terminated In₀.₅Ga₀.₅As(001)", "series": ["the passivants of one O vacancy (at O106, a vacancy of O) in a stack of Al₂O₃ on cation-terminated In₀.₅Ga₀.₅As(001), by the passivant"], "model": "The clean cell has 262 atoms and is 11.8 × 11.7 Å in the plane. It repeats 19 Å of In₀.₅Ga₀.₅As and 13 Å of amorphous Al₂O₃, with no vacuum. The cell is a periodic stack of 19 Å of In₀.₅Ga₀.₅As(001), at its own r²SCAN lattice in the plane, and 13 Å of amorphous Al₂O₃, of about 3.2 g/cm³. The alloy is ordered, with In and Ga in alternate planes that are normal to the interface. The channel's two faces have 19 In–O, 14 Ga–O and 2 Ga–H bonds. The film has just enough oxygen to close every shell. The learned potentials NEP89 and PET-MAD melted the film and cooled it over about 140 ps, with restraints that kept the faces' chosen bonds, the layers and a small dipole, and kept it from crystallising. It was chosen from several such quenches for a clean gap and a weak field in the channel, in r²SCAN. r²SCAN made and undid 12 defects in it, to let it settle, and relaxed its atoms and its period. A real interface has many local structures, and this is only one model. The disorder of so small a cell leaves a built-in field of about 0.5 V/nm in the film, in HSE06, which shifts its levels with depth.", "method": "Plane-wave PAW DFT in our DFT code, with waves that fade out about a cutoff of 510 eV and end at 561, the one k-point (¼, ¼, ¼) and 0.01 eV of Gaussian smearing. The meta-GGA r²SCAN and the screened hybrid HSE06 each relaxed all the atoms, at a fixed lattice. The learned potential PET-MAD, which knows no charge, relaxed 52 starts of the bare defect and 48 with the passivant, and proposed their forms. Rough neutral single points, and then the relaxed states' orbitals, suggested which charges could be stable with the Fermi level between about -1.6 and 2.5 eV on HSE06's scale below. No charge past ±4 was tried, nor past ±2 in a cell that differs from the clean one only by an O atom or an added H. r²SCAN relaxed the likeliest forms, and any that were built by rule, with the charge +2, +1, 0, −1 or −2 when bare and +1, 0 or −1 with the passivant. In each charge that the bare defect or the passivated one held, it also relaxed any new form among the lowest two that another learned potential found from those forms and 32 or more distortions. For the bare and the passivated defect that search had two rounds, whose starts and forms are counted together, repeats included. The second had more and other distortions, and handed up to twice as many forms to r²SCAN. HSE06 relaxed the lowest of them, and further starts. Each charge's lowest state was then solved again with a free spin and a search for lower electronic states. A charge counts only if it stays at the defect, and its periodic images are removed by this study's own solution of Komsa and Pasquarello's model for layered dielectrics. The single points are only of the charges that HSE06 holds. So small a cell can't show a shallow level. A layer's band edges are calculated apart, in the same functional on a k-mesh, and lined up by the potential at its inner atoms. They are the bulk material's, and lack a thin layer's confinement, though a monolayer's are those of the lone sheet. A crystal's have r²SCAN's shift from spin–orbit coupling, which nothing else has, and a glass's lie in the tails of its bands. No energy has vibrations or temperature.", "known_errors": "Against 10 measured activation energies of H₂'s reaction with dangling bonds and of the H's loss, with zero-point terms, HSE06 was 0.35 eV off on average (16% of their size). That missed our marks, but beat predicting no change between like cases. The others' mean misses were: HISS 0.36 eV (17%), r²SCAN 0.39 eV (18%). At the Si and Ge of a channel, its barriers counted from H₂ in the gas were on average 0.33 eV too low (21%), and its energies to free an H atom 0.48 eV too high (18%). Some of the measured barriers count from H₂ dissolved in the oxide, which could move that first error by 0.1 eV (6%) either way. Those are all in Si, SiGe, SiC or SiO₂, and no other material's, passivant's or step's energy was checked. r²SCAN's anharmonic X–H stretches were on average 2.6% from 12 measured ones, some of them on free surfaces. That failed our check, as it did no better between like cases than predicting no change. Against 10 measured levels of dangling bonds at Si and SiC under SiO₂, HSE06 was 0.58 eV off on average (28% of the gap). That failed our check, as it did no better between like cases than predicting no change. On Si its +1/0 levels were on average 0.31 eV too low (28%), and its 0/−1 levels 0.13 eV too high (12%). On SiC those of a C adatom over a second-layer C, which may not be the measured centre, were 2.01 eV too high (62%). Against 46 measured levels of main-group defects in bulk crystals, placed in the middle of such stacks' channels, HSE06 gave a value for 43, and was 0.13 eV off on average (7% of the gap). That missed our marks, but beat predicting no change between like cases. Against 24 measured levels of transition metals placed likewise, HSE06 was 0.18 eV off on average (13% of the gap). That passed our check. Against 9 measured levels in insulators, which are less surely assigned, HSE06 gave a value for 7, and was 0.54 eV off on average (8% of the insulator's calculated gap), mostly too low. That missed our marks, but beat predicting no change between like cases. Against 36 measured valence offsets at insulators, HSE06 was 0.73 eV off on average (36% of their size), mostly too low. That missed our marks, but beat predicting no change between like cases. HSE06's isotropic hyperfine couplings were a median of 22% from 9 measured ones. That missed our marks, but beat predicting no change between like cases. This stack's HSE06 barrier for holes from In₀.₅Ga₀.₅As into amorphous Al₂O₃, as a mean over its interfaces, is 0.50 eV (19%) under one laboratory's measurement. This stack's HSE06 barrier for electrons from the valence edge of In₀.₅Ga₀.₅As into amorphous Al₂O₃, as a mean over its interfaces, is 0.08 eV (2%) under the median of 2 laboratories' measurements. A 4×4 k-mesh moved r²SCAN's formation energies of seven defects by up to 0.03 eV (about 1%) in a stack on Si that is 12 Å wide, and a Si vacancy's by 0.18 eV (about 5%) in one of 11 Å. The search for forms had one round unless the method says two, and it can miss a lower one, above all in a glass. After one round, a harder search put some charge over 0.1 eV lower in r²SCAN in 18 of 70 random defects, by 0.55 eV on average (19% of those formation energies) and up to 1.3. After two, a third round did so in 8 of 50 others, by 0.47 eV on average (23% of those formation energies) and up to 1.0. A state with fewer than two unpaired electrons had our DFT code's light search for lower electronic states, and its standard one lowered none of 180 such states. In 139 defects, VASP's r²SCAN levels on the same structures differed by 0.02 eV on average (0.8% of the first layer's HSE06 gap). In 73 cases drawn at random, a wider search from another seed found a passivated form over 0.1 eV lower in r²SCAN for 21, by up to 3.44 eV (74% of its binding energy). In 69 cases, VASP's r²SCAN binding energy on the same structures differed by 0.03 eV on average (0.5%).", "notes": ["The lone interstitial: In HSE06's charge −1 it brings the new bonds Al138–F263, O139–Al244 and Al220–O228.", "At a level outside the gap of In₀.₅Ga₀.₅As, one of the two charges would in time give its carrier to those bands. It stays at the defect here, since this thin cell's gap is wider or its own atoms hold it.", "With the passivant: In HSE06 these atoms have left their sites in the clean stack, by up to 1.7 Å: in charge +1 and 0, O116; in charge −1, F263. The energies and levels of such a charge include that rearrangement.", "With the passivant: In charge +1 the atoms ended in different forms in HSE06 and r²SCAN, so part of their difference is one of structure.", "With the passivant: The defect may have further levels in its own layer's wider gap, since a charge whose orbital lies in the bands of In₀.₅Ga₀.₅As can't be kept on it here."], "conventions": "Edges, levels and orbitals count from each functional's own valence edge of In₀.₅Ga₀.₅As, where that layer comes nearest to the bare defect, though a lone interstitial inside that layer counts from the edge at its own place. A built-in field makes that edge vary with depth, which moves any energy that changes the charge. A binding energy is what it takes to remove the passivant, and a reaction energy is negative where passivation gives energy off. An energy at an edge or at mid-gap has the Fermi level there in In₀.₅Ga₀.₅As, and each defect in its lowest held charge. Atoms keep their numbers in the clean stack, added ones follow those, and z runs across the layers. Each near atom is at its periodic image nearest the defect, so a bond may cross the cell's edge. An IAO charge is an atom's charge in our DFT code's intrinsic atomic orbitals.", "band_edges_eV": {"HSE06": {"In₀.₅Ga₀.₅As": {"valence": 0.0, "conduction": 0.52}, "amorphous Al₂O₃": {"valence": -2.36, "conduction": 3.08}}, "HISS": {"In₀.₅Ga₀.₅As": {"valence": 0.0, "conduction": 0.84}, "amorphous Al₂O₃": {"valence": -2.87, "conduction": 3.64}}, "TASK": {"In₀.₅Ga₀.₅As": {"valence": 0.0, "conduction": 0.83}, "amorphous Al₂O₃": {"valence": -1.89, "conduction": 4.22}}, "r²SCAN": {"In₀.₅Ga₀.₅As": {"valence": 0.0, "conduction": 0.19}, "amorphous Al₂O₃": {"valence": -1.74, "conduction": 2.63}}, "G₀W₀ from HSE06, in the bulk crystal, on HSE06's scale, with no like correction to the defect's levels": {"known_error": "G₀W₀'s edges aren't shown to be better than the hybrids'. It has no vertex terms or vibrations, its gap of Si is 1.41 eV, or 26% over the 1.12 measured at room temperature, and a start from r²SCAN made seven crystals' gaps 6 to 15% narrower.", "In₀.₅Ga₀.₅As": {"valence": -0.53, "conduction": 0.14}}}, "binding_energy_eV": {"against a free F atom": {"with both in charge +1": {"HSE06": 5.18, "HISS": 5.48}, "with both in charge 0": {"HSE06": 3.61, "HISS": 3.78, "r²SCAN": 3.85}, "with both in charge −1": {"HSE06": 5.63, "HISS": 5.94, "r²SCAN": 5.83}, "at the valence edge": {"HSE06": 4.85, "HISS": 5.21, "r²SCAN": 4.89}, "at mid-gap": {"HSE06": 4.59, "HISS": 4.79, "r²SCAN": 4.8}, "at the conduction edge": {"HSE06": 4.33, "HISS": 4.37, "r²SCAN": 4.7}}, "against interstitial F, as found at one place 4.3 Å into the amorphous Al₂O₃": {"at the valence edge, where HSE06 gives that the charge −1": {"r²SCAN": 0.47}, "at mid-gap, where HSE06 gives that the charge −1": {"r²SCAN": 0.28}, "at the conduction edge, where HSE06 gives that the charge −1": {"HSE06": -0.01, "r²SCAN": 0.08}}}, "reaction_energy_at_mid-gap_eV": {"exchanging atoms with F₂ molecules": {"HSE06": -3.81, "HISS": -4.14, "r²SCAN": -3.94}, "from HF, giving off 1/2 H₂": {"r²SCAN": -1.13}}, "effect on the gap of In₀.₅Ga₀.₅As": {"bare, it is neutral across the gap; with the passivant, it has the charge +1 across the gap, as a fixed charge or an ionised donor": ["HSE06", "HISS", "TASK", "r²SCAN"]}, "lowest_held_charges_as_the_Fermi_level_rises_through_that_gap": {"bare": {"HSE06": ["0"], "HISS": ["0"], "TASK": ["0"], "r²SCAN": ["0"]}, "passivated": {"HSE06": ["+1"], "HISS": ["+1"], "TASK": ["+1"], "r²SCAN": ["+1"]}}, "charge_transition_levels_eV": {"bare": {"+2/+1, which are never the lowest together in HSE06": {"HSE06": -0.18, "HISS": 0.02, "TASK": -0.48}, "+2/0": {"HSE06": -0.26, "HISS": -0.13, "TASK": -0.5, "r²SCAN": -0.49}, "+1/0, which are never the lowest together in HSE06": {"HSE06": -0.33, "HISS": -0.27, "TASK": -0.53}, "0/−1, which are never the lowest together in HSE06": {"HSE06": 2.84, "HISS": 3.2, "TASK": 3.03, "r²SCAN": 2.59}, "0/−2": {"HSE06": 2.01, "HISS": 2.33, "TASK": 2.06, "r²SCAN": 1.76}, "−1/−2, which are never the lowest together in HSE06": {"HSE06": 1.18, "HISS": 1.46, "TASK": 1.09, "r²SCAN": 0.94}}, "passivated": {"+1/−1": {"HISS": 1.24, "TASK": 0.93, "r²SCAN": 0.82}, "0/−1, which are never the lowest together in HSE06": {"TASK": 0.6, "r²SCAN": 0.6}}}, "agreement_of_the_functionals": {"spread_of_the_binding_energy_at_mid-gap": "0.21 eV, or 5% of HSE06's binding energy", "all_give_the_reaction_with_the_elements_one_sign": true}, "bare_at_mid-gap_in_HSE06": [{"charge": "0", "net_spin_moment_mu_B": 0, "atoms": [{"atom": "Al177", "bonds_angstrom": {"O235": 1.756, "O149": 1.792, "O173": 1.823, "O116": 1.865}, "bond_angles_degrees": [104.0, 107.6, 108.5, 111.3, 112.4, 112.9], "iao_charge": 1.32, "iao_charge_in_the_clean_stack": 1.35}, {"atom": "Ga104", "bonds_angstrom": {"O116": 1.964, "As95": 2.439, "As96": 2.629, "In103": 2.658}, "bond_angles_degrees": [90.0, 92.0, 111.1, 118.0, 119.3, 127.9], "iao_charge": 0.27, "iao_charge_in_the_clean_stack": 0.61}, {"atom": "In103", "bonds_angstrom": {"O115": 2.137, "Ga104": 2.658, "As93": 2.69, "As92": 2.722}, "bond_angles_degrees": [100.7, 101.2, 107.2, 109.8, 114.8, 121.4], "iao_charge": 0.43, "iao_charge_in_the_clean_stack": 0.8}, {"atom": "In99", "bonds_angstrom": {"O105": 2.091, "O111": 2.201, "As89": 2.592, "As96": 2.745}, "bond_angles_degrees": [87.2, 95.4, 104.3, 110.6, 112.8, 142.1], "iao_charge": 0.84, "iao_charge_in_the_clean_stack": 0.95}, {"atom": "O184", "bonds_angstrom": {"Al202": 1.703, "Al207": 1.795, "Al143": 2.068}, "bond_angles_degrees": [87.8, 124.8, 133.3], "iao_charge_in_the_clean_stack": -0.9}, {"atom": "Al130", "bonds_angstrom": {"O139": 1.743, "O176": 1.768, "O229": 1.789, "O182": 1.877}, "bond_angles_degrees": [95.2, 100.2, 101.7, 108.5, 125.0, 129.0], "iao_charge": 1.39, "iao_charge_in_the_clean_stack": 1.35}, {"atom": "O167", "bonds_angstrom": {"Al241": 1.783, "Al138": 1.888, "In101": 2.315}, "bond_angles_degrees": [99.6, 111.8, 133.8], "iao_charge": -0.87, "iao_charge_in_the_clean_stack": -0.89}, {"atom": "O149", "bonds_angstrom": {"Al177": 1.792, "Al138": 1.839, "Al233": 1.967}, "bond_angles_degrees": [114.4, 116.5, 124.6], "iao_charge": -0.89, "iao_charge_in_the_clean_stack": -0.9}], "distances_across_the_defect_angstrom": {"Ga104–In103": 2.66, "Al177–Ga104": 3.23, "Al177–In103": 4.09}, "new_bonds_angstrom": {"In101–O167": 2.32, "In103–Ga104": 2.66, "Al143–O184": 2.07, "O149–Al177": 1.79, "O209–Al233": 2.03}, "broken_bonds_angstrom": {"In99–O184": 2.82, "Al130–O167": 2.78, "O149–Al241": 3.04, "O167–Al210": 2.34, "O176–Al252": 3.02}, "largest_move_of_a_host_atom_angstrom": {"within 5 Å": 1.08, "beyond": 0.94}, "included_correction_for_periodic_images_eV": -0.08}], "passivated_in_HSE06": [{"charge": "+1", "net_spin_moment_mu_B": 0, "atoms": [{"atom": "F263", "bonds_angstrom": {"Al177": 1.758, "In103": 2.265}, "bond_angles_degrees": [132.3], "iao_charge": -0.52}, {"atom": "As96", "bonds_angstrom": {"Ga104": 2.401, "Ga88": 2.485, "In83": 2.665}, "bond_angles_degrees": [82.7, 100.6, 105.8], "iao_charge": -0.2, "iao_charge_in_the_clean_stack": -0.18}, {"atom": "In99", "bonds_angstrom": {"O105": 2.127, "O137": 2.24, "O184": 2.25, "O111": 2.264, "As89": 2.647}, "iao_charge": 1.02, "iao_charge_in_the_clean_stack": 0.95}, {"atom": "O109", "bonds_angstrom": {"Al188": 1.855, "Al143": 1.937, "In97": 2.174}, "bond_angles_degrees": [104.5, 123.3, 130.4], "iao_charge": -0.85, "iao_charge_in_the_clean_stack": -0.86}, {"atom": "Al246", "bonds_angstrom": {"O116": 1.734, "O162": 1.759, "O209": 1.788, "O256": 1.829}, "bond_angles_degrees": [97.7, 99.7, 102.9, 113.7, 118.0, 125.0], "iao_charge": 1.31, "iao_charge_in_the_clean_stack": 1.3}, {"atom": "O116", "bonds_angstrom": {"Al246": 1.734, "Ga104": 1.821, "In97": 2.498}, "bond_angles_degrees": [104.3, 121.6, 130.3], "iao_charge": -0.85, "iao_charge_in_the_clean_stack": -0.85}, {"atom": "Al177", "bonds_angstrom": {"O235": 1.717, "O173": 1.75, "F263": 1.758, "O209": 1.765}, "bond_angles_degrees": [87.8, 104.3, 105.8, 108.4, 120.1, 127.2], "iao_charge": 1.4, "iao_charge_in_the_clean_stack": 1.35}, {"atom": "Al130", "bonds_angstrom": {"O139": 1.741, "O229": 1.772, "O167": 1.79, "O182": 1.842}, "bond_angles_degrees": [88.2, 91.6, 102.5, 110.7, 120.8, 136.0], "iao_charge": 1.4, "iao_charge_in_the_clean_stack": 1.35}], "new_bonds_angstrom": {"In97–O116": 2.5, "In99–O137": 2.24, "In103–F263": 2.26, "O109–Al143": 1.94, "Al177–O209": 1.77, "Al177–F263": 1.76}, "broken_bonds_angstrom": {"As96–In99": 3.25, "O109–Al246": 2.56, "O116–Al177": 3.86, "Al130–O176": 2.77, "Al188–O203": 2.72, "Al207–O209": 3.24}, "largest_move_of_a_host_atom_angstrom": {"within 5 Å": 1.65}, "included_correction_for_periodic_images_eV": 0.05, "near_atoms_angstrom": {"F263": [-0.54, -0.57, -0.19], "Al177": [0.35, 1.29], "O209": [0.8, 0.73, 1.91], "Ga104": [1.5, 0.65, -1.61], "O235": [-2.11, 1.44, 1.02], "O173": [-0.92, -0.87, 2.54], "O116": [2.3, 1.82, -0.47], "Al246": [2.2, 1.63], "In103": [-1.56, -2.4], "As95": [-0.38, 1.95, -2.38], "Al174": [0.54, -0.36, 3.56], "As96": [2.65, -1.39, -2.13], "O115": [-2.06, -2.91, 0.9], "O162": [3.48, 0.48, 1.59], "In101": [-1.76, 3.42, -0.54], "Al170": [-1.88, -2.34, 2.59], "As92": [-3.44, -1.11, -2.32], "O256": [1.93, 3.2, 2.15], "Ga88": [1.2, -2.59, -3.76], "O184": [4.24, -1.98, 1.82], "O229": [-3.46, 3.57], "O105": [5.31, -0.4, -0.38], "O109": [4.56, 2.6, 1.22], "Al143": [5.24, 0.8, 1.01], "In97": [4.27, 3.32], "In83": [4.02, 0.2, -3.78], "O137": [-4.81, -2.63, 0.77], "In99": [5.04, -2.5, -0.22], "Al188": [3.87, 3.45, 2.71], "O167": [-1.44, 5.35, 2.15], "Al130": [-0.69, -5.18, 3.24], "O111": [4.76, -4.36], "O182": [0.96, 5.91, 2.73], "O139": [5.61, 4.64], "As89": [5.77, -4.02, -2.27]}}, {"charge": "0", "net_spin_moment_mu_B": 1, "atoms": [{"atom": "F263", "bonds_angstrom": {"Al177": 1.734, "Ga104": 2.089}, "bond_angles_degrees": [133.6], "iao_charge": -0.5}, {"atom": "In103", "bonds_angstrom": {"O115": 2.186, "As93": 2.64, "As92": 2.725}, "bond_angles_degrees": [107.1, 108.4, 111.2], "iao_charge": 0.48, "iao_charge_in_the_clean_stack": 0.8}, {"atom": "As96", "bonds_angstrom": {"Ga104": 2.443, "Ga88": 2.491, "In83": 2.64}, "bond_angles_degrees": [86.4, 101.0, 108.3], "iao_charge": -0.23, "iao_charge_in_the_clean_stack": -0.18}, {"atom": "In99", "bonds_angstrom": {"O105": 2.082, "O111": 2.126, "O137": 2.273, "O184": 2.419, "As89": 2.589}, "iao_charge_in_the_clean_stack": 0.95}, {"atom": "O116", "bonds_angstrom": {"Al246": 1.744, "Ga104": 1.819, "In97": 2.479}, "bond_angles_degrees": [91.4, 130.2, 133.1], "iao_charge": -0.86, "iao_charge_in_the_clean_stack": -0.85}, {"atom": "Al177", "bonds_angstrom": {"O235": 1.731, "F263": 1.734, "O173": 1.765, "O209": 1.816}, "bond_angles_degrees": [89.3, 96.6, 104.1, 106.8, 114.2, 140.6], "iao_charge": 1.39, "iao_charge_in_the_clean_stack": 1.35}, {"atom": "Al130", "bonds_angstrom": {"O139": 1.759, "O229": 1.787, "O167": 1.806, "O182": 1.876}, "bond_angles_degrees": [86.5, 90.0, 99.1, 111.0, 111.2, 148.9], "iao_charge": 1.38, "iao_charge_in_the_clean_stack": 1.35}, {"atom": "O176", "bonds_angstrom": {"Al248": 1.785, "Al252": 1.885, "Al210": 1.937}, "bond_angles_degrees": [93.0, 96.2, 117.8], "iao_charge": -0.89, "iao_charge_in_the_clean_stack": -0.87}], "new_bonds_angstrom": {"In97–O116": 2.48, "In99–O137": 2.27, "Ga104–F263": 2.09, "Al177–O209": 1.82, "Al177–F263": 1.73}, "broken_bonds_angstrom": {"As96–In99": 3.4, "O116–Al177": 3.59, "Al130–O176": 2.43, "Al207–O209": 3.07}, "largest_move_of_a_host_atom_angstrom": {"within 5 Å": 1.57, "beyond": 0.67}, "hirshfeld_spins": {"In103": 0.37, "As93": 0.15, "As92": 0.08}, "hyperfine_couplings_MHz": [{"atom": "In103", "isotope": "In-115", "isotropic": 5793.3, "principal_values": [5709.7, 5716.2, 5953.9]}, {"atom": "F263", "isotope": "F-19", "isotropic": 444.3, "principal_values": [397.8, 398.8, 536.3]}, {"atom": "As92", "isotope": "As-75", "isotropic": 422.6, "principal_values": [402.8, 407.5, 457.6]}, {"atom": "As93", "isotope": "As-75", "isotropic": 265.6, "principal_values": [211.7, 215.4, 369.8]}], "localised_orbitals": [{"eV": 0.6, "spin": "up", "filling": 1.0, "share_on_the_near_atoms": 0.54, "largest_shares": {"In103": 0.31, "As93": 0.14, "As92": 0.09, "F263": 0.07}}], "included_correction_for_periodic_images_eV": -0.05}, {"charge": "−1", "net_spin_moment_mu_B": 0, "atoms": [{"atom": "F263", "bonds_angstrom": {"Al177": 1.73, "In103": 2.357}, "bond_angles_degrees": [118.9], "iao_charge": -0.55}, {"atom": "In99", "bonds_angstrom": {"O105": 2.115, "O111": 2.173, "As89": 2.544, "As96": 2.741}, "bond_angles_degrees": [85.5, 101.0, 110.3, 111.7, 115.0, 133.3], "iao_charge": 0.82, "iao_charge_in_the_clean_stack": 0.95}, {"atom": "O184", "bonds_angstrom": {"Al202": 1.711, "Al143": 1.812, "Al207": 1.835}, "bond_angles_degrees": [88.5, 130.1, 133.0], "iao_charge": -0.92, "iao_charge_in_the_clean_stack": -0.9}, {"atom": "O112", "bonds_angstrom": {"Al180": 1.709, "Ga100": 1.787}, "bond_angles_degrees": [161.2], "iao_charge": -0.88, "iao_charge_in_the_clean_stack": -0.86}, {"atom": "Al143", "bonds_angstrom": {"O105": 1.721, "O162": 1.742, "O238": 1.777, "O184": 1.812}, "bond_angles_degrees": [83.6, 92.6, 107.7, 113.2, 119.7, 129.8], "iao_charge": 1.34, "iao_charge_in_the_clean_stack": 1.33}], "new_bonds_angstrom": {"In103–Ga104": 2.7, "In103–F263": 2.36, "Al143–O184": 1.81, "Al177–F263": 1.73}, "broken_bonds_angstrom": {"In99–O184": 3.11, "O112–Al143": 2.94}, "largest_move_of_a_host_atom_angstrom": {"within 5 Å": 0.62, "beyond": 0.8}, "included_correction_for_periodic_images_eV": 0.03}], "higher_forms_with_the_passivant": {"charge +1": {"r²SCAN": [{"eV_higher": 0.45, "net_spin_moment_mu_B": 0, "new_bonds_angstrom": {"In103–F263": 2.26, "Ga104–F263": 2.21, "Al177–F263": 1.83}}]}, "charge 0": {"r²SCAN": [{"eV_higher": 0.22, "net_spin_moment_mu_B": 1, "new_bonds_angstrom": {"In103–F263": 2.17, "Al177–F263": 1.77}}, {"eV_higher": 0.52, "net_spin_moment_mu_B": 1, "new_bonds_angstrom": {"In103–F263": 2.26, "Al143–O184": 1.81, "Al177–F263": 1.74}, "broken_bonds_angstrom": {"In99–O184": 3.07, "O112–Al143": 2.97}}]}, "charge −1": {"r²SCAN": [{"eV_higher": 0.31, "net_spin_moment_mu_B": 0, "new_bonds_angstrom": {"In103–F263": 2.16, "Al143–O184": 2.02, "Al177–F263": 1.76}, "broken_bonds_angstrom": {"As96–Ga104": 2.84, "In99–O184": 2.9}}]}}, "run_times": ["r²SCAN relaxation in our DFT code, 53 runs (261 to 263 atoms): 168 to 4,405 s each on 16 vCPUs (AMD EPYC, AMD EPYC 9755, Intel Xeon, Intel Xeon 6975P-C, Intel Xeon Platinum 8259CL).", "search of the defect's forms with the learned potential PET-MAD, 6 runs (261 to 263 atoms): 239 to 593 s each on 16 vCPUs (AMD EPYC, Intel Xeon).", "r²SCAN single point with a search for lower states in our DFT code, 10 runs (261 to 263 atoms): 114 to 734 s each on 32 vCPUs (AMD EPYC, Intel Xeon).", "r²SCAN rough single points on the proposed forms in our DFT code, 15 runs (261 to 263 atoms): 131 to 366 s each on 16 vCPUs (AMD EPYC, AMD EPYC 9755, Intel Xeon, Intel Xeon 6975P-C).", "relaxations with a learned potential, and not DFT, 16 runs (261 to 263 atoms): 5 to 18 s each on one shared H100.", "HSE06 relaxation in our DFT code, 14 runs (261 to 263 atoms): 255 to 2,144 s each on 32 vCPUs (AMD EPYC, AMD EPYC 9755, Intel Xeon).", "HSE06 single point with a search for lower states in our DFT code (262 atoms): 55 s on one H200.", "HSE06 single point with a search for lower states in our DFT code, 9 runs (261 to 263 atoms): 54 to 107 s each on one H100.", "HISS single point with a search for lower states in our DFT code, 9 runs (261 to 262 atoms): 68 to 122 s each on one H100.", "TASK single point with a search for lower states in our DFT code, 8 runs (261 to 262 atoms): 143 to 269 s each on 32 vCPUs (AMD EPYC, Intel Xeon).", "TASK single point with a search for lower states in our DFT code (262 atoms): 16 s on one H100."]}